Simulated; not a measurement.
{"formula": "PdF3", "space_group": "R-3c", "property": "lattice thermal conductivity", "of": {"temperature_K": 300}, "method": {"name": "harmonic phonons by finite displacements in r²SCAN", "program": "Our DFT code for the forces and phonopy 4.13 for the interpolation, with our own scripts for the force constants and sums", "known_error": "In our tests of r²SCAN, 11 of 136 crystals with a measured structure had an imaginary mode, and in 7 crystals whose lowest mode was at 20i to 73i cm⁻¹, VASP's lay within 9 cm⁻¹ of it."}, "notes": ["The electrons are smeared by 0.15 eV, which weakens any anomaly that comes from the Fermi surface.", "The k-points can move a metal's low modes far: in our tests a denser mesh raised one by half in one metal, and made a large imaginary one real in another.", "The spectrum is that of this magnetic state, and weak moments that the real metal lacks could hide an instability.", "The remaining notes are on the crystal's structure and ground state.", "A real form can lie above another if it is made at high pressure or temperature. DFT can also misrank two forms, as r²SCAN puts rutile above anatase, and hcp Co above bcc.", "Without a U, r²SCAN can turn an insulating oxide or halide with moments into a metal.", "r²SCAN can give a metal moments that are too large, or that the real one lacks, and can choose the wrong order."], "caution": "Some of these results are doubtful; see the notes after them.", "values": {"conductivity_W_per_m_K": null}, "structure": {"cell": {"a": 5.033, "c": 14.111}, "sites": [["Pd", "6b", 0, 0, 0], ["F", "18e", 0.3509, 0, 0.25]], "relaxed_in": "r²SCAN", "starting_structure": "a calculated one from the Materials Project"}, "ground_state": {"method": "r²SCAN", "program": "our DFT code", "energy_above_hull_meV_per_atom": 20, "magnetic_order": "ferromagnetic"}, "notes_on_the_results": {"notes": ["No conductivity was calculated, since the Boltzmann equation needs every phonon to be real.", "The imaginary modes weren't calculated again with more k-points, although too few can make one where the bands are steep.", "There are imaginary modes at 2 of the 4 wavevectors that were calculated. The lowest calculated mode is 496i cm⁻¹ at Γ. It has 100% of its kinetic energy on F. F moves furthest. So in r²SCAN the crystal would distort at 0 K, but that functional can invent such a mode in a magnetic metal. In our test it gave a stable ferromagnet (hcp Co) a mode of about 250i cm⁻¹ in two codes, where PBEsol has a real one at 266 cm⁻¹.", "The remaining notes are on the crystal's structure and ground state.", "The crystal lies 20 meV per atom above another structure of this formula, one from our own calculations in space group R-3.", "The gap depends on the magnetic order: on the k-points of the final runs in r²SCAN, an order with opposed spins at +9.2 meV per Pd has a gap of about 0.5 eV, where the given order has none.", "The Pd ions lie on a symmetry axis and, by a rough count from the net moment, may have their d level partly filled, and no run started from a Jahn–Teller distortion that alternates from ion to ion. So r²SCAN could have missed a gap that needs such a distortion, or an order of the orbitals or charges."]}, "run_times": {"this_property": ["Our DFT code, r²SCAN single point, 24 runs (spin-polarised): from 9 s (8 atoms, 10×10×10 k-mesh) to 96 s (16 atoms, 500 k-points) on 16 vCPUs (AMD EPYC), summing to 24 min.", "phonopy, phonon spectrum and thermal properties from given force constants (8 atoms): 2 s on 4 vCPUs (AMD EPYC).", "phonopy, phonon density of states from given force constants (8 atoms): 2 s on 4 vCPUs (AMD EPYC).", "Together these used 6.4 vCPU-hours."]}}